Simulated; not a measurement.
{"formula": "SrCaZnSbAs", "space_group": "Cmc2_1", "property": "Mössbauer parameters", "of": {"nucleus": "121Sb"}, "method": {"name": "r²SCAN+rVV10", "program": "dft", "known_error": "In our tests its isomer shifts missed 16 measured ones by 0.5 mm/s on average, and its quadrupole couplings missed 83 measured ones of various elements, three of them Sb's, by 10% in the median."}, "notes": ["The parameters are for atoms at rest. Velocities are for the γ ray of 37.13 keV. The coupling is eQVzz, for the ground level's tabulated quadrupole moment Q of −543 mb (Stone, IAEA, INDC(NDS)-0833, 2021).", "The isomer shift is against InSb, from the density at the nucleus by a straight line that is fitted to the measured shifts of 16 sites. In our tests that line put InSb itself at +0.47 mm/s, and not at zero. How well it ranks similar crystals hasn't been tested.", "Spin–orbit coupling is left out, which can move the gradients at and beside Sb. In our tests it moved some heavy elements' by next to nothing, and Bi's in Bi₂Se₃ by over half.", "The remaining notes are on the crystal's structure and ground state.", "Without spin–orbit coupling, a narrow gap in r²SCAN+rVV10 of a compound of Sb, Te, Hg or Tl can be too wide as well as too narrow."], "structure": {"cell": {"a": 4.392, "b": 16.537, "c": 7.512}, "sites": [["Sr", "4a", 0, 0.2175, 0], ["Ca", "4a", 0, 0.0285, 0.3551], ["Zn", "4a", 0, 0.4101, 0.1962], ["Sb", "4a", 0, 0.4305, 0.5681], ["As", "4a", 0, 0.1596, 0.609]], "relaxed_in": "r²SCAN+rVV10", "starting_structure": "a calculated one from the Open Quantum Materials Database"}, "values": {"sites": {"Sb": {"isomer_shift_mm_per_s": 1.28, "quadrupole_coupling_mm_per_s": 8.41, "Vzz_1e21_V_per_m2": -19.2, "asymmetry": 0.73, "Vzz_axis": "along a"}}}, "ground_state": {"method": "r²SCAN+rVV10", "program": "dft", "energy_above_hull_meV_per_atom": 21, "magnetic_order": "none"}, "notes_on_the_results": {"notes": ["By Löwdin's projections, Sb's valence shell holds 1.57 s and 4.25 p electrons, of which the p orbital along the axis of Vzz holds 1.47 electrons, and the two across it 1.39 each on average. These counts move charge from anions to cations, so they compare only between sites with like neighbours, and to about 0.03 electron. In our tests an imbalance of under 0.2 electron followed the gradient poorly. In a few test crystals an s electron was worth about −19 mm/s of shift, and a p electron +1."]}, "run_times": {"this_property": ["r²SCAN+rVV10 single point with electric field gradients (10 atoms, 160 k-points): 31 s on 4 vCPUs (AMD EPYC).", "r²SCAN+rVV10 single point (10 atoms, 160 k-points): 44 s on 4 vCPUs (AMD EPYC).", "Together these used 5.0 vCPU-minutes."]}}